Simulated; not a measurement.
{"formula": "Y3InO6", "space_group": "R-3", "property": "point defect", "of": {"defect": "O vacancy", "site": ["O", "18f", 0.0267, 0.2136, 0.4028]}, "method": {"name": "r²SCAN supercell at one k-point, searched from several starting structures in PBEsol, corrected for its size, and set against HSE06's band edges", "program": "VASP 6.6.1, with our DFT code for the band edges and the permittivity, and pydefect 0.10.1 for the correction", "known_error": "Seven anion vacancies' levels were 0.6 eV from measured ones on average; formation energies were 0.5 eV off for Schottky and Frenkel pairs, nearly all in halides, and a like calculation of neutral oxygen vacancies was 0.8 eV off."}, "notes": ["The remaining notes are on the crystal's structure and ground state.", "The gap in r²SCAN is typically 20 to 30% too narrow, by our tests."], "caution": "Some of these results are doubtful; see the notes after them.", "structure": {"cell": {"a": 9.52, "c": 11.063}, "sites": [["Y", "18f", 0.0407, 0.2665, 0.2065], ["In", "3a", 0, 0, 0], ["In", "3b", 0, 0, 0.5], ["O", "18f", 0.0267, 0.2136, 0.4028], ["O", "18f", 0.028, 0.1872, 0.8752]], "relaxed_in": "r²SCAN", "starting_structure": "a calculated one from the Alexandria database"}, "values": {"host_band_gap_eV": 5.2, "stable_charges": [2, 1, 0], "further_charges_may_be_stable": true, "transition_levels": [{"charges": "+2/+1", "above_valence_band_eV": 2.78, "below_conduction_band_eV": 2.42}, {"charges": "+1/0", "above_valence_band_eV": 3.06, "below_conduction_band_eV": 2.14}], "formation_energy_with_fermi_level_at_valence_band_top_eV": {"+2": -3.31, "+1": -0.53, "0": 2.53}, "formation_energy_with_fermi_level_in_mid_gap_eV": 1.89, "growth_for_these_energies": {"favours_the_defect": "most", "chemical_potentials_from_elements_at_0_K_eV": {"O": -3.07}, "in_equilibrium_with": ["the phases into which the crystal would decompose, in its place", "solid In₂O₃ from the Materials Project", "solid InO from Alexandria"]}, "opposite_growth": {"chemical_potentials_from_elements_at_0_K_eV": {"O": -1.1}, "in_equilibrium_with": ["the phases into which the crystal would decompose, in its place", "O₂ gas at 1000 K and 1 bar"], "adds_to_formation_energy_eV": 1.97}, "unpaired_electrons": {"+2": 0, "+1": 1, "0": 0}, "capture_of_a_carrier": {"charge_before": 1, "captures": "hole", "zero_phonon_line_eV": 2.78, "relaxation_energy_eV": 1.16, "mean_phonon_energy_meV": 44, "huang_rhys_factor": 26.6, "classical_barrier_to_nonradiative_capture_eV": 0.57, "emission_peak_if_radiative_eV": 1.62, "emission_width_at_300_K_eV": 0.64}}, "ground_state": {"method": "r²SCAN", "program": "our DFT code", "energy_above_hull_meV_per_atom": 9, "magnetic_order": "none"}, "notes_on_the_results": {"notes": ["Charges from +2 to 0 were calculated, in a supercell of 60 atoms whose images lie 9.5 Å apart. There, at one mean-value k-point, away from Γ, VASP relaxed seven defect structures with PBEsol, and then, with r²SCAN, the best at each charge that the defect held. A relaxation stops, often at its first step in the second functional, once it is predicted to gain under 4 meV more in the first or 8 meV in the second, and that gain is counted. One that runs out of steps may have up to 50 meV left. The size correction (after Kumagai and Oba) uses a static permittivity of 10.5 to 12.1 by axis. Of two sites it is on the one that is lowest at a charge of +2, by 0.15 eV in PBEsol. Its other charges were started only there, and on another site its levels may differ.", "Aligned by the mean electrostatic potential, HSE06's valence-band top lies 0.73 eV below r²SCAN's, and its conduction-band bottom 0.24 eV above r²SCAN's, whose gap is 4.23 eV with the supercell's settings. Unless it is said below, a deep level stays put while those edges move, so its depth changes by that edge's shift.", "At a charge of +2, its nearest In (at first 2.20 Å away) moves about 0.2 Å outwards, and its 3 nearest Y (at first 2.22 to 2.34 Å away) move about 0.25 Å outwards. At a charge of +1, with one unpaired electron and 68% of the atoms' spin on one In, three Y and two O, its nearest In (at first 2.20 Å away) moves by under 0.05 Å on average, and its 3 nearest Y (at first 2.22 to 2.34 Å away) move about 0.15 Å outwards. At a charge of 0, its nearest In (at first 2.20 Å away) moves about 0.35 Å inwards, and its 3 nearest Y (at first 2.22 to 2.34 Å away) move about 0.1 Å outwards.", "These energies put the crystal 9 meV per atom above its competing phases of other formulas, which is within the functional's error, so it is taken as level with them, which narrows the chemical potentials' range or fixes them.", "At a charge of +1 the defect can capture a hole from the valence-band top, which frees 2.78 eV. The atoms then move, by 3.5 amu^½ Å in mass-weighted distance, and give 1.16 eV to phonons, so the emission peaks at 1.62 eV. Of that relaxation, 0.37 eV is the correction for the cell's size, mostly for the ions' polarisation beyond it. The motion and its forces are only those within the cell. By the forces that set off that motion, the phonons' mean energy is 44 meV, and so the Huang–Rhys factor is 27. That makes the band 0.53 eV wide at half its height in the cold, and 0.64 eV at 300 K. The two states' parabolas cross 0.57 eV up, which is the classical barrier to capture without light. Any error in HSE06's gap passes into these energies. Stiff modes rule the phonons' mean energy, so the Huang–Rhys factor is a lower bound. The hole is taken from its band's edge, though by this method it first traps itself in this crystal, by 0.44 eV, which would lower the zero-phonon line by as much. In our tests in GaN, this method's emission peaks were 0.15 to 0.9 eV too low.", "No run was made at a negative charge, since the search stops where PBEsol shows no level of the defect's own for more electrons, so such a state isn't ruled out.", "O₂ is taken as no richer than at 1000 K and 1 bar, and all else is at 0 K. With the Fermi level less than 1.65 eV above the valence-band top its energy is below zero, so it would form until it had pushed the Fermi level back.", "HSE06 often makes so wide a gap too narrow, by a few tenths of an eV or, in the widest, by over 2 eV, so levels may lie further from one edge or both than is given, and one just inside the true gap may be missed. The edges' error also passes into the formation energies of charged states, and of those with a shallow or localised carrier.", "The remaining notes are on the crystal's structure and ground state.", "Learned potentials relaxed some other structures of this formula and put them higher, and DFT didn't calculate them, so one may still be lower."]}, "run_times": {"this_property": ["Our DFT code, r²SCAN single point (20 atoms, 32 k-points): 5 s on 4 vCPUs (AMD EPYC 9R45).", "Our DFT code, HSE06 single point with band energies (20 atoms, 3×3×3 k-mesh, bands at 2 k-points): 82 s on 16 vCPUs (AMD EPYC).", "Our DFT code, r²SCAN single point with band energies (20 atoms, 81 k-points, bands at 4 k-points): 15 s on 4 vCPUs (Intel Xeon Platinum 8259CL).", "Our DFT code, r²SCAN DFPT Γ-point phonons, permittivity and Born charges with their ground state (20 atoms, 32 k-points, further k-points of its own for the field's response): 24 s on 16 vCPUs (AMD EPYC).", "pydefect, finite-size charge corrections, 9 runs: 2 to 3 s each on 4 vCPUs, summing to 19 s.", "Its runs, timed or not, include those on the perfect crystal, and any on an element, but not those behind its hull of competing phases."]}}